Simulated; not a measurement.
{"formula": "RuTe2", "space_group": "Pa-3", "property": "point defect", "of": {"defect": "Br on Te's site"}, "method": {"name": "HSE06 supercell at one k-point, with the atoms held where r²SCAN left them after a search in PBEsol, and corrected for its size", "program": "VASP 6.6.1, with our DFT code for the band gap and the permittivities, and pydefect 0.10.1 for the correction"}, "notes": ["Charges from +1 to −1 were calculated, in a supercell of 48 atoms whose images lie 11.2 Å apart. There, at one mean-value k-point, away from Γ, VASP relaxed eleven defect structures with PBEsol, and then, with r²SCAN, the best at each charge that the defect held. A relaxation stops, often at its first step in the second functional, once it is predicted to gain under 4 meV more in the first or 8 meV in the second, and that gain is counted. One that runs out of steps may have up to 50 meV left. The size correction (after Kumagai and Oba) uses a static permittivity of 23, from our DFT code's perturbation theory with r²SCAN. That functional gives this crystal a direct gap of only 0.51 eV, so the permittivity is a rough one, from a coarse k-mesh that avoids the points of high symmetry.", "Only the nearest neighbours are listed, so longer bonds may be left out.", "A shallow level's depth isn't the hybrid's own, since the model takes its mass and permittivity from the study in r²SCAN.", "The remaining notes are on the crystal's structure and ground state.", "A real form can lie above another if it is made at high pressure or temperature. DFT can also misrank two forms, as r²SCAN puts rutile above anatase, and hcp Co above bcc."], "caution": "Some of these results are doubtful; see the notes after them.", "structure": {"cell": {"a": 6.442}, "sites": [["Ru", "4a", 0, 0, 0], ["Te", "8c", 0.3734, 0.3734, 0.3734]], "relaxed_in": "r²SCAN", "starting_structure": "a measured one from the Crystallography Open Database"}, "values": {"host_band_gap_eV": 0.74, "stable_charges": [1, 0], "transition_levels": [{"charges": "+1/0", "above_valence_band_eV": 0.74, "below_conduction_band_eV": 0.0, "kind": "shallow donor"}]}, "ground_state": {"method": "r²SCAN", "program": "our DFT code", "energy_above_hull_meV_per_atom": 11, "magnetic_order": "none"}, "notes_on_the_results": {"notes": ["VASP then ran HSE06 on two of the defect's structures and on the perfect cell, with the atoms held. Those are the states that were stable in r²SCAN or might become so, and the hybrid hasn't tested any other charge. The valence-band top is the perfect cell's highest level, moved by r²SCAN's step from its k-point to the true top, and the gap of 0.7 eV is HSE06's by our DFT code. These values leave out spin–orbit coupling, which narrows the ground state's gap by 0.02 eV.", "As the Fermi level rises through the gap, the defect's charge goes from +1 to 0. (+1/0) is shallow: no deeper state of its electron was found, and a hydrogen-like model with a calculated band mass of 0.28 free-electron masses binds it by under 0.01 eV. No negative state was found to be stable in the gap.", "Counting from the valence-band top, the study from r²SCAN's energies, in the same gap, has (+1/0) shallow, under 0.01 eV from the conduction-band bottom by a hydrogen-like model.", "At a charge of +1, it has 3 Ru at 2.67 to 2.70 Å and 1 Te at 2.94 Å, where Te had 3 Ru at 2.67 Å and 1 Te at 2.82 Å.", "This method can miss carriers that trap themselves on low-spin Co in its oxides, so it may miss one on Ru here, and a shallow level may in truth be deep. At a charge of −1 the extra electrons spread widely from each of the search's usual starting structures that settled in PBEsol, whose conduction band lies too low. So four distorted starting structures were relaxed again at a k-point where that band lies 0.76 eV higher. None gave a settled structure with those electrons localised in the gap. A DX centre isn't ruled out.", "The remaining notes are on the crystal's structure and ground state.", "The crystal lies 11 meV per atom above another structure of this formula, a measured one (COD 1528256) in space group Pnnm.", "In r²SCAN, a gap as narrow as this crystal's is often half the real one, or less."], "on_the_method": {"known_error": "Twenty donors' levels were 0.13 eV from measured ones on average, but the eight deeper than 0.1 eV were 0.3 off and the worst 1.2."}}, "run_times": {"this_property": ["Our DFT code, r²SCAN single point (12 atoms, 32 k-points): 6 s on 4 vCPUs (AMD EPYC).", "Our DFT code, HSE06 single point with band energies (12 atoms, 54 k-points, bands at 2 k-points): 60 s on 16 vCPUs (AMD EPYC).", "Our DFT code, HSE06 single point (12 atoms, 54 k-points): 33 s on 16 vCPUs (AMD EPYC).", "Our DFT code, r²SCAN single point with band energies (12 atoms, 5×5×5 k-mesh, bands at 4 k-points): 8 s on 4 vCPUs (AMD EPYC).", "Our DFT code, r²SCAN DFPT permittivity and Born charges with their ground state (12 atoms, 32 k-points): 7.3 min on 4 vCPUs (AMD EPYC).", "Our DFT code, r²SCAN DFPT Γ-point phonons with their ground state (12 atoms, 32 k-points): 5.4 min on 16 vCPUs (AMD EPYC).", "pydefect, finite-size charge corrections, 13 runs: 2 to 3 s each on 4 vCPUs, summing to 29 s.", "Its runs, timed or not, include those on the perfect crystal, and the semilocal search for the defect's structures."]}}